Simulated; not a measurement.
{"formula": "C2H10N2O6P2Zn2", "space_group": "P2_1/c", "property": "band gap", "method": {"name": "HSE06, without phonons or spin–orbit coupling, but for the values that name the coupling", "program": "dft"}, "notes": ["HSE06's band edges were sought on its k-mesh, at points where the ground state's bands lie at or near their edges, and where its own levels pointed to a narrower gap. So a place that symmetry doesn't fix is usually taken from those bands, and is only rough.", "Coordinates of k are in the reciprocal axes of the conventional cell."], "structure": {"cell": {"a": 5.862, "b": 10.889, "c": 8.49, "beta": 118.88}, "sites": [["N", "4e", 0.1849, 0.1095, 0.4292], ["H", "4e", 0.0888, 0.1873, 0.4328], ["H", "4e", 0.1505, -0.0002, 0.7054], ["H", "4e", 0.141, 0.5818, 0.9278], ["H", "4e", 0.3524, 0.1076, 0.5506], ["H", "4e", 0.3836, 0.6423, 0.463], ["Zn", "4e", 0.276, 0.1203, 0.2317], ["C", "4e", 0.0305, 0.0005, 0.4224], ["P", "4e", 0.3071, 0.6541, 0.5958], ["O", "4e", 0.0101, 0.6658, 0.4998], ["O", "4e", 0.4042, 0.5404, 0.7151], ["O", "4e", 0.433, 0.7304, 0.2047]], "relaxed_in": "r²SCAN+rVV10", "starting_structure": "a measured one from the Crystallography Open Database"}, "values": {"band_gap_eV": 7.1, "gap_type": "indirect", "valence_top_at": "Γ", "conduction_bottom_at": "near k = (0.24, 0, −0.33)", "least_direct_gap_eV": 7.15, "least_direct_gap_at": "near k = (0.21, 0, −0.3)", "band_gap_with_spin_orbit_eV": 7.09}, "ground_state": {"method": "r²SCAN+rVV10", "program": "dft", "energy_above_hull_meV_per_atom": 76, "band_gap_eV": 5.78, "magnetic_order": "none"}, "notes_on_the_results": {"notes": ["At their nearest, the two edges' k-points lie 0.29 Å⁻¹ apart.", "The gap with spin–orbit coupling is HSE06's, less the 0.01 eV that the coupling takes from the gap in r²SCAN on this structure."], "on_the_method": {"known_error": "In our tests on 19 crystals other than halides to which it gave over 6 eV, HSE06 missed the measured gap, mostly an edge of absorption, by 0.65 eV on average, and was usually too narrow."}}, "run_times": {"this_property": ["HSE06 single point with band energies (48 atoms, 12 k-points, bands at 8 k-points): 41 s on 16 vCPUs (AMD EPYC).", "r²SCAN single point, 2 runs (48 atoms): 8 s (24 k-points) and 17 s (80 k-points) on 16 vCPUs (AMD EPYC).", "r²SCAN single point with band energies, 2 runs (48 atoms, 24 k-points): 10 s (bands at 17 k-points) and 23 s (bands at 79 k-points) on 16 vCPUs (AMD EPYC).", "r²SCAN+SOC single point with band energies (48 atoms, 24 k-points, with a search for the band edges over many further k-points): 30 s on 16 vCPUs (AMD EPYC).", "Together these used 34 vCPU-minutes.", "Of these, the runs added for a study of the band edges with spin–orbit coupling (methods run: r²SCAN, r²SCAN+SOC) used 23 vCPU-minutes.", "A calculation may also rest on runs that weren't added for it."]}}